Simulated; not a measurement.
{"formula": "Ba2AsN2", "space_group": "C2/m", "property": "magnetic ordering temperature, exchange couplings and magnons", "method": {"name": "r²SCAN linear response, with a classical Monte Carlo", "program": "The DFT code and UppASD 6.0.2", "known_error": "Our tests had too few crystals with such spins to give its error."}, "notes": ["The spins are turned slightly, with all the electrons free to relax, and the energy is mapped on E = −Σ J e·e over pairs of unit vectors, so a positive J favours parallel spins.", "The response is on a k-mesh of 112 points, with 112 empty bands and a smearing of 0.05 eV.", "The Curie–Weiss temperature is much rougher than an ordering temperature, and can have the wrong sign where couplings compete.", "With the same couplings, quantum spins S would have mean-field and Curie–Weiss temperatures (S + 1)/S times as large as these classical ones.", "The remaining notes are on the crystal's structure and ground state.", "r²SCAN+rVV10 can choose the wrong magnetic order, or give one to a crystal that really has none."], "caution": "Some of these results are doubtful; see the notes after them.", "structure": {"cell": {"a": 7.978, "b": 4.958, "c": 7.324, "beta": 110.43}, "sites": [["Ba", "4i", 0.2639, 0, 0.7508], ["As", "2a", 0, 0, 0], ["N", "4h", 0, 0.3815, 0.5]], "relaxed_in": "r²SCAN+rVV10", "starting_structure": "a calculated one from the Alexandria database"}, "values": {"neel_temperature_K": null}, "ground_state": {"method": "r²SCAN+rVV10", "program": "dft", "energy_above_hull_meV_per_atom": 85, "magnetic_order": "antiferromagnetic"}, "notes_on_the_results": {"notes": ["None of the figures below is given as a value, since its spins lie on molecules or small clusters, whose atoms turn together, and the model takes each atom for a spin of its own.", "In this calculation it is an insulator, with a gap of 0.31 eV. That is judged on a k-mesh, between whose points so narrow a gap may close. Its spins are N 0.41 μB, with what they induce around them.", "The chief couplings in meV, each with the first atom's number of such neighbours and how their spins lie: N–N +57.3 (1 at 1.18 Å, parallel), +0.11 (1 at 3.78 Å, parallel), −1.2 (2 at 4.20 Å, opposed), −1.2 (4 at 4.70 Å, opposed), −1.3 (2 at 5.41 Å, opposed), −0.9 (2 at 7.43 Å, opposed), 0.0 (6 at 7.43 Å, 33% opposed).", "All of one atom's couplings add up to: N +73.0 meV. In such a sum each counts as positive where it favours this order. The model fades them out between 7 and 14 Å, and each sum is of the faded ones, though the chief couplings are given whole. In the model, parallel spins lie 15 meV per spin above this order, with the structure held.", "In the model this order is stable against every small turn, so no spiral, canting or other order lies lower.", "In a classical Monte Carlo (UppASD) it orders at 83 K, against 282 K in mean field. The Curie–Weiss temperature is +164 K for these classical spins.", "Magnons, by UppASD's linear spin-wave theory without anisotropy: their band is 643 meV wide, and long waves travel at 52 km/s in the fastest direction and 33 in the slowest. The highest magnons lie above this calculation's gap of about 0.31 eV, though the theory assumes that they lie far below the electrons' own excitations. So their bandwidth may be far too high.", "The remaining notes are on the crystal's structure and ground state.", "The crystal's relaxation moved far from the starting structure.", "The crystal's relaxation began in space group C2/c with 10 atoms in the primitive cell, and ended within 0.03 Å of the higher symmetry of space group C2/m.", "In r²SCAN+rVV10, a gap as narrow as this crystal's is often half the real one, or less."]}, "run_times": {"this_property": ["r²SCAN single point (10 atoms, 72 k-points, spin-polarised, light settings): 9 s on 16 vCPUs (Intel Xeon).", "r²SCAN single point with exchange couplings (10 atoms, 112 k-points, spin-polarised): 8.8 min on 16 vCPUs (Intel Xeon).", "UppASD, classical Heisenberg Monte Carlo temperature scan with the model's ground state and spin waves (4 spins and 332 couplings per cell, supercells of some thousands of spins): 15 s on 16 vCPUs (Intel Xeon).", "Together these used 2.4 vCPU-hours."]}}